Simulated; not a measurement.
{"formula": "Cu2MgSiSe2S2", "space_group": "Fmm2", "property": "point defect", "of": {"defect": "Se vacancy"}, "method": {"name": "DD-RSH-CAM supercell at one k-point, with the atoms held where r²SCAN left them after a search in PBEsol, and corrected for its size", "program": "VASP 6.6.1, with our DFT code for the band gap and the permittivities, and pydefect 0.10.1 for the correction", "known_error": "Seven anion vacancies' levels were 0.2 eV from measured ones on average."}, "notes": ["Charges from +2 to 0 were calculated, in a supercell of 48 atoms whose images lie 10.2 Å apart. There, at one mean-value k-point, away from Γ, VASP relaxed seven defect structures with PBEsol, and then, with r²SCAN, the best at each charge that the defect held. A relaxation stops, often at its first step in the second functional, once it is predicted to gain under 4 meV more in the first or 8 meV in the second, and that gain is counted. One that runs out of steps may have up to 50 meV left. The size correction (after Kumagai and Oba) uses a static permittivity of 8.5 to 8.9 by axis.", "Only the nearest neighbours are listed, so longer bonds may be left out.", "The remaining notes are on the crystal's structure and ground state.", "r²SCAN puts Cu's and Ag's filled d levels too high, so such a compound's gap is typically 0.6 to 1.1 eV too narrow, and can close."], "caution": "Some of these results are doubtful; see the notes after them.", "structure": {"cell": {"a": 7.811, "b": 7.832, "c": 10.548}, "sites": [["Cu", "8b", 0.25, 0.25, 0], ["Mg", "4a", 0, 0, 0.2234], ["Si", "4a", 0, 0, 0.7328], ["Se", "8c", 0, 0.2318, 0.864], ["S", "8d", 0.2214, 0, 0.6101]], "relaxed_in": "r²SCAN", "starting_structure": "a calculated one from the Open Quantum Materials Database"}, "values": {"host_band_gap_eV": 3.0, "stable_charges": null, "transition_levels": [{"charges": "+2/0", "above_valence_band_eV": 0.55, "below_conduction_band_eV": 2.45}]}, "ground_state": {"method": "r²SCAN", "program": "our DFT code", "energy_above_hull_meV_per_atom": 25, "magnetic_order": "none"}, "notes_on_the_results": {"notes": ["VASP then ran DD-RSH-CAM on three of the defect's structures and on the perfect cell, with the atoms held. Those are the states that were stable in r²SCAN or might become so, and the hybrid hasn't tested any other charge. The valence-band top is the perfect cell's highest level, moved by r²SCAN's step from its k-point to the true top, and the gap of 3.0 eV is DD-RSH-CAM's by our DFT code. DD-RSH-CAM's share of exact exchange falls from 100% at short range to 15% at long range, which is the inverse of the crystal's electronic permittivity, and is half way between at 0.4 Å. In our tests DD-RSH-CAM gives Cu₂O its measured gap, but makes those of CuCl, CuBr and CuI 0.5 to 0.8 eV too wide.", "The study in r²SCAN has these doubts. A separate search, for the crystal's doping limits, found this defect lower, with a formation energy at the valence-band top of 4.45 eV at a charge of −1 and 6.43 eV at −2. So which charges are stable isn't settled, nor is any level or energy that this undercuts. With the Fermi level at the conduction-band bottom, S on Se's site and a distant vacancy of S together cost 0.8 eV less, so there this vacancy may turn into such a pair. The hybrid ran only on its structures, so a level beside a charge of −1 and −2 isn't settled here either.", "As the Fermi level rises through the gap, the defect's charge seems to go from +2 to 0. (+2/0) lies 0.55 eV above the valence-band top and 2.45 eV below the conduction-band bottom. It takes more than one electron at once (negative U), and there the charge +1 lies 0.36 eV higher. No negative state was found to be stable in the gap.", "Counting from the valence-band top, the study from r²SCAN's energies, in HSE06's gap of 2.4 eV, has (+2/0) at 0.38 eV. That puts (+2/0) 2.03 eV below HSE06's conduction-band bottom.", "At a charge of +2, one Si atom nearby moves 1.0 Å away from the site, and then has 2 S at 2.10 Å and 1 Se at 2.25 Å. At a charge of 0, its nearest Si (at first 2.28 Å away) moves about 0.3 Å inwards, its 2 nearest Cu (at first 2.43 Å away) move about 0.45 Å outwards, and its nearest Mg (at first 2.57 Å away) moves about 0.5 Å inwards.", "At a charge of +2, DD-RSH-CAM leaves a force of 0.9 eV/Å, net of any in the perfect cell, on an atom, so that state might gain up to some tenths of an eV by relaxing.", "No run was made at a negative charge, since the search stops where PBEsol shows no level of the defect's own for more electrons, so such a state isn't ruled out."]}, "run_times": {"this_property": ["Our DFT code, r²SCAN DFPT permittivity and Born charges with their ground state (8 atoms, 96 k-points, further k-points of its own for the field's response): 27 s on 16 vCPUs (AMD EPYC).", "Our DFT code, RPA@r²SCAN dielectric matrix at one q-point with its ground state (8 atoms, 4 k-points, 673 empty bands, 150 eV screening cutoff): 20 s on 16 vCPUs (AMD EPYC).", "Our DFT code, DD-RSH-CAM single point (8 atoms, 4×4×4 k-mesh): 44 s on 16 vCPUs (AMD EPYC).", "Our DFT code, DD-RSH-CAM's screened stand-in single point with band energies (8 atoms, 4×4×4 k-mesh, bands at 3 k-points): 67 s on 16 vCPUs (AMD EPYC).", "Our DFT code, r²SCAN single point (8 atoms, 4×4×4 k-mesh): 8 s on 4 vCPUs (AMD EPYC).", "Our DFT code, HSE06 single point with band energies (8 atoms, 4×4×4 k-mesh, bands at 3 k-points): 46 s on 16 vCPUs (AMD EPYC).", "Our DFT code, r²SCAN single point with band energies (8 atoms, 128 k-points, bands at 4 k-points): 9 s on 4 vCPUs (AMD EPYC).", "Our DFT code, r²SCAN DFPT Γ-point phonons, permittivity and Born charges with their ground state (8 atoms, 96 k-points, further k-points of its own for the field's response): 42 s on 16 vCPUs (AMD EPYC).", "pydefect, finite-size charge corrections, 8 runs: 2 to 3 s each on 4 vCPUs (AMD EPYC), summing to 23 s.", "Its runs, timed or not, include those on the perfect crystal, and the semilocal search for the defect's structures."]}}